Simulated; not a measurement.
{"formula": "KI", "space_group": "Fm-3m", "property": "the optical frequencies, with the atoms that move in each", "method": {"name": "lattice dynamics at Γ, starting from the crystal as relaxed in RPBE", "program": "our DFT code", "run_in": "RPBE", "as_run": ["Our DFT code calculated the vibrations at Γ by perturbation theory in RPBE, for the relaxed crystal."], "in_general": "The harmonic frequencies at the zone centre of the primitive cell are calculated in the ground state's own method and magnetic order, for a metal or an insulator. They leave out the longitudinal shift, anharmonicity and the rest of the zone, so they can't show that a crystal is stable. Against 15 or more crystals' measurements, r²SCAN's and HSE06's highest frequency was typically 2 or 3% off, more if soft. Our DFT code gives the force constants, or VASP the forces on displaced atoms, from which our own scripts take them. The scripts impose the crystal's symmetry and the acoustic sum rule, and find the modes."}, "notes": ["Our DFT code calculated the vibrations at Γ by perturbation theory in RPBE, for the relaxed crystal."], "structure": {"cell": {"a": 7.427}, "sites": [["K", "4a", 0, 0, 0], ["I", "4b", 0.5, 0.5, 0.5]], "relaxed_in": "RPBE", "starting_structure": "a measured one from the Crystallography Open Database"}, "values": {"lowest_optical_vibration_at_Γ_in_cm⁻¹": 71, "highest_vibration_at_Γ_without_the_longitudinal_shift_in_cm⁻¹": 71}, "notes_on_the_results": {"notes": ["Optical vibrations at Γ in cm⁻¹: 71 (×3). Its kinetic energy is 76% K and 24% I. In a polar crystal these are the transverse frequencies.", "Each element's frequency in cm⁻¹, if one of its atoms moved in every primitive cell, all in step, with the other atoms held, as a root mean square over sites and directions: K 62 and I 35. The root mean square of all the frequencies at Γ, with the three acoustic ones as zero, is 50 cm⁻¹."]}, "run_times": {"this_calculation": ["Our DFT code, RPBE DFPT Γ-point phonons with their ground state (2 atoms, 5×5×5 k-mesh): 4 s on 4 vCPUs (Intel Xeon)."]}}